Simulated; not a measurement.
{"formula": "Y2(SO4)3", "space_group": "R-3c", "property": "Seebeck coefficient against doping and temperature", "of": {"carriers": "holes"}, "method": {"name": "Boltzmann equation at a constant relaxation time, on HSE06's bands with spin–orbit coupling, as our own script fitted them to its levels and r²SCAN's", "program": "The DFT code and BoltzTraP2 26.3.1", "known_error": "In our only tests with gaps over 1 eV in r²SCAN, on three oxides and TiCoSb, whose gaps reach 2.2 eV, it fell short of all 14 measured coefficients, typically by a third."}, "notes": ["BoltzTraP2 interpolated the bands from 30 k-points that symmetry leaves distinct, and misses further points near the edges by about 7 meV.", "Each mass is that of one parabolic band with as many holes and the same conductivity or Seebeck coefficient.", "The values without an axis are for grains of all orientations side by side.", "While one sign of carrier conducts, the coefficient depends on how the relaxation time changes with energy, and not on its length. The second set of values has scattering in proportion to the density of states, which in doped crystals missed measurements by more, nearly always falling short, and sometimes had the wrong sign.", "Doping only moves the Fermi level in the static crystal's bands, which is crude at 10²¹ per cm³. Phonon drag and polarons are left out, and whether the crystal can be so doped or so heated isn't calculated.", "The remaining notes are on the crystal's structure and ground state.", "The gap in r²SCAN is typically 20 to 30% too narrow, by our tests."], "caution": "Some of these results are doubtful; see the notes after them.", "values": {"net_doping_per_cm3": [1e+18, 1e+19, 1e+20, 1e+21], "seebeck_coefficient_microvolt_per_K": {"300 K": [748, 550, 353, 164], "600 K": [821, 623, 425, 228], "900 K": [860, 661, 463, 266]}, "seebeck_coefficient_with_scattering_by_density_of_states_microvolt_per_K": {"300 K": [655, 457, 262, 98], "600 K": [769, 571, 373, 184], "900 K": [825, 627, 429, 234]}, "seebeck_coefficient_by_axis_microvolt_per_K": {"a": {"300 K": [741, 543, 347, 162], "600 K": [820, 622, 424, 228], "900 K": [859, 660, 462, 265]}, "c": {"300 K": [761, 563, 365, 167], "600 K": [824, 625, 427, 230], "900 K": [861, 663, 465, 267]}}, "conductivity_over_relaxation_time_1e18_per_ohm_m_s": {"300 K": [0.0028, 0.028, 0.27, 2.3], "600 K": [0.0016, 0.016, 0.16, 1.4], "900 K": [0.0011, 0.011, 0.11, 1.1]}, "conductivity_over_relaxation_time_by_axis_1e18_per_ohm_m_s": {"a": {"300 K": [0.0028, 0.028, 0.27, 2.2], "600 K": [0.0015, 0.015, 0.15, 1.4], "900 K": [0.0011, 0.011, 0.11, 1.0]}, "c": {"300 K": [0.0028, 0.028, 0.28, 2.5], "600 K": [0.0017, 0.017, 0.17, 1.5], "900 K": [0.0012, 0.012, 0.12, 1.1]}}, "fermi_level_below_the_valence_band_top_eV": {"300 K": [-0.17, -0.11, -0.05, 0.02], "600 K": [-0.4, -0.28, -0.16, -0.03], "900 K": [-0.65, -0.47, -0.29, -0.1]}, "conductivity_mass_in_electron_masses": {"300 K": [10, 10, 10, 12], "600 K": [18, 18, 18, 20], "900 K": [25, 25, 25, 27]}, "seebeck_mass_in_electron_masses": {"300 K": [7.2, 7.2, 7.2, 6.9], "600 K": [6.3, 6.3, 6.3, 6.1], "900 K": [5.7, 5.7, 5.7, 5.5]}, "highest_power_factor_over_relaxation_time_1e10_W_per_m_K2_s": {"300 K": 6.3, "600 K": 7.5, "900 K": 7.5}, "doping_at_that_power_factor_per_cm3": {"300 K": 7e+20, "600 K": 1e+21, "900 K": 1e+21}, "seebeck_coefficient_at_that_power_factor_microvolt_per_K": {"300 K": 188, "600 K": 228, "900 K": 266}, "gap_of_these_bands_eV": 7.83}, "structure": {"cell": {"a": 9.215, "c": 23.733}, "sites": [["Y", "12c", 0, 0, 0.1433], ["S", "18e", 0.2844, 0, 0.25], ["O", "36f", 0.0278, 0.207, 0.2], ["O", "36f", 0.0308, 0.2158, 0.908]], "relaxed_in": "r²SCAN", "starting_structure": "a calculated one from the Materials Cloud three-dimensional crystals database, as copied in the data set Massive Atomic Diversity"}, "ground_state": {"method": "r²SCAN", "program": "dft", "energy_above_hull_meV_per_atom": 0, "magnetic_order": "none"}, "notes_on_the_results": {"notes": ["The holes are so heavy that they may hop rather than move in bands, which the calculation assumes.", "The bands are r²SCAN's, corrected by a fit to HSE06's own levels at 42 k-points. Near the edges the fit misses a point that is left out of it by about 18 meV, on average.", "The bands have a gap of 7.83 eV, against a gap of 6.58 eV in r²SCAN with spin–orbit coupling.", "Within 0.3 eV of their top, the valence bands have maxima at Γ (one valley), at Γ (one valley, 0.04 eV lower), at Γ (one valley, 0.05 eV lower), at a point near k = (0.25, 0.25, 1.5) (6 valleys, 0.14 eV lower) and further off at other points. Here k is in the reciprocal axes of the conventional cell. Near the conduction band's bottom the fit misses one of HSE06's own levels by 122 meV. Valleys with a barrier of under 15 meV between them count as one.", "The highest power factor is sought among the dopings of 10¹⁷ to 10²¹ per cm³ that give the coefficient the carriers' own sign, and leave the Fermi level within 0.5 eV of the gap. At 600 and 900 K it is still rising at one of those limits."]}, "run_times": {"this_property": ["r²SCAN+SOC single point with band energies, 5 runs (34 atoms, 16 k-points): from 10 s (bands at 3 k-points) to 72 s (bands at 52 k-points) on 16 vCPUs, summing to 2.3 min.", "Gaussian-process model of a hybrid's correction to the bands, 4 runs: 2 s each on 4 vCPUs (AMD EPYC), summing to 8 s.", "HSE06+SOC single point with band energies, 6 runs (34 atoms, 2×2×2 k-mesh, light settings): from 78 s (bands at 6 k-points) to 2.8 min (bands at 8 k-points) on 32 vCPUs (AMD EPYC), summing to 13 min.", "BoltzTraP2, band interpolation and Boltzmann transport (34 atoms, 32 bands, 30 irreducible k-points): 5 s on 4 vCPUs (AMD EPYC).", "BoltzTraP2, band interpolation and search for valleys (34 atoms, 32 bands, 30 irreducible k-points): 3 s on 4 vCPUs (AMD EPYC).", "Together these used 7.3 vCPU-hours."]}}